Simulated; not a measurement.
{"formula": "MgCu2", "space_group": "Fd-3m", "property": "sound speeds, the Debye temperature, and rough estimates of the thermal conductivity", "method": {"name": "Christoffel's equation for sound, starting from the crystal as relaxed in PBE+D3", "program": "dft", "run_in": "PBE+D3", "by_quantity": ["Debye temperature, longitudinal speed of sound, transverse speed of sound: PBE+D3, from the elastic constants"], "in_general": "The elastic constants, from strained cells in the ground state's own method, give the speeds and the Debye temperature. Cahill's model gives the conductivity of a glass, and Slack's formula a rough one for the crystal, with no scattering calculated and the anharmonicity guessed from Poisson's ratio. In our test on 51 measured crystals, with r²SCAN's elastic constants, Slack's was typically off by a factor of 2.6, either way. The ground state's own program gives the stresses. Our own scripts fit the elastic constants to them, and apply the published formulas.", "as_run": ["The strained cells have a Gaussian smearing of 0.1 eV, on a k-mesh whose supercell is about 100 Å across."]}, "structure": {"origin_choice": 2, "cell": {"a": 6.91}, "sites": [["Mg", "8a", 0.125, 0.125, 0.125], ["Cu", "16d", 0.5, 0.5, 0.5]], "relaxed_in": "PBE+D3", "starting_structure": "a measured one from the Crystallography Open Database"}, "values": {"longitudinal_sound_speed_of_a_polycrystal_in_km/s": 5.25, "shear_sound_speed_of_a_polycrystal_in_km/s": 2.73, "Debye_mean_of_the_sound_speeds_in_km/s": 3.05, "highest_sound_speed_in_any_direction_in_km/s": 5.44, "lowest_sound_speed_in_any_direction_in_km/s": 2.38, "acoustic_impedance_of_a_polycrystal_in_MRayl": 32.0, "Debye_temperature_from_the_elastic_constants_in_K": 379, "least_lattice_thermal_conductivity_at_300_K_by_Cahill's_model_in_W/(m_K)": 0.93, "lattice_thermal_conductivity_at_300_K_by_Slack's_formula_in_W/(m_K)": null}, "notes_on_the_results": {"notes": ["Sound, from the elastic constants by the DFT code's PBE+D3: in a polycrystal 5.25 km/s lengthwise and 2.73 in shear, from a bulk modulus of 107 GPa, a shear modulus of 45.5 GPa and a density of 6.10 g/cm³. Its acoustic impedance is 32.0 MRayl.", "The three waves' speeds in km/s are 5.02, 2.99 and 2.99 along a. Over all directions they range from 2.38 to 5.44.", "Debye temperature: 379 K, from a mean speed of 3.05 km/s, which is over the single crystal's directions and weights the slowest waves most.", "Cahill's model gives 0.93 W/(m K) at 300 K for the conductivity that its lattice would have as a glass, which is roughly the least that it could have.", "In PBE+D3 it is a metal, whose electrons carry and scatter heat, so Slack's estimate is left out.", "The strained cells have a Gaussian smearing of 0.1 eV, on a k-mesh whose supercell is about 100 Å across. A Gaussian smearing of 0.1 eV, as here, can hide a softness that comes from flat bands at the Fermi level, and this calculation tests neither that width nor its k-mesh."]}, "run_times": {"this_calculation": ["PBE+D3 relaxation in a fixed cell for the elastic constants, 2 runs (6 atoms, 21×21×21 k-mesh): 1.8 min (2 steps) and 2.7 min (3 steps) on 16 vCPUs (Intel Xeon)."]}}